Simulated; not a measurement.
{"formula": "CaLaBiO", "space_group": "P4/nmm", "property": "electric field gradients and quadrupole couplings", "method": {"name": "r²SCAN+rVV10", "program": "dft", "known_error": "In our tests on 74 crystals, 83 quadrupole couplings of various elements lay typically 10% from the measured ones, and within 25% four times in five, though small ones can be far off."}, "notes": ["The gradients are for atoms at rest. Vzz is the tensor's principal value of largest size. A coupling is the size of eQVzz/h, for the isotope's tabulated quadrupole moment Q (Stone, IAEA, INDC(NDS)-0833, 2021, and for Bi arXiv:2503.19488). The gradients are calculated with harder PAW data than usual, which can change the gradients at elements other than Bi by about a tenth.", "Spin–orbit coupling is left out, which can move the gradients at and beside Bi. In our tests it moved some heavy elements' by next to nothing, and Bi's in Bi₂Se₃ by over half."], "caution": "Some of these results are doubtful; see the notes after them.", "structure": {"origin_choice": 2, "cell": {"a": 4.761, "c": 8.972}, "sites": [["Ca", "2c", 0.25, 0.25, 0.3396], ["La", "2a", 0.75, 0.25, 0], ["Bi", "2c", 0.25, 0.25, 0.702], ["O", "2c", 0.25, 0.25, 0.0822]], "relaxed_in": "r²SCAN+rVV10", "starting_structure": "a calculated one from the Alexandria database"}, "values": {"sites": {"Ca": {"Vzz_1e21_V_per_m2": -3.74, "asymmetry": 0.0, "isotope": "43Ca", "quadrupole_coupling_size_MHz": 3.68, "highest_NQR_line_MHz": 0.79}, "La": {"Vzz_1e21_V_per_m2": 9.44, "asymmetry": 0.0, "isotope": "139La", "quadrupole_coupling_size_MHz": 47.0, "highest_NQR_line_MHz": 10.1}, "Bi": {"Vzz_1e21_V_per_m2": -9.2, "asymmetry": 0.0, "Vzz_axis": "along c (along its bonds to Ca and O)", "isotope": "209Bi", "quadrupole_coupling_size_MHz": 93.8, "highest_NQR_line_MHz": 15.6}, "O": {"Vzz_1e21_V_per_m2": -1.51, "asymmetry": 0.0, "isotope": "17O", "quadrupole_coupling_size_MHz": 0.933, "highest_NQR_line_MHz": 0.28}}}, "ground_state": {"method": "r²SCAN+rVV10", "program": "dft", "energy_above_hull_meV_per_atom": 92, "magnetic_order": "none"}, "notes_on_the_results": {"notes": ["At Bi, a coarser mesh of k-points changes the gradient by 6%.", "By Löwdin's projections, Bi's p orbital along the axis of Vzz holds 1.35 electrons, and the two across it 1.36 each on average. These counts move charge from anions to cations, so they compare only between sites with like neighbours, and to about 0.03 electron. In our tests an imbalance of under 0.2 electron followed the gradient poorly.", "At Ca, La and O, a coarser mesh of k-points may change the gradient by up to a quarter, or by 0.04 × 10²¹ V/m² where it is small.", "The remaining notes are on the crystal's structure and ground state.", "The ground state's bands, in r²SCAN+rVV10, touch or overlap only slightly, and that functional can close a real gap.", "Spin–orbit coupling takes the ground state's density of states at the Fermi level from 0.18 to 0.13 per eV per atom."]}, "run_times": {"this_property": ["r²SCAN+rVV10 single point with electric field gradients, 2 runs (8 atoms, 800 eV cutoff): 14 s (968 k-points) and 46 s (1,960 k-points) on 16 vCPUs.", "r²SCAN+rVV10 single point (8 atoms, 432 k-points): 36 s on 4 vCPUs (Intel Xeon).", "Together these used 18 vCPU-minutes."]}}